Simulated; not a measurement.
{"formula": "CaMgAu2", "space_group": "R-3m", "property": "plasma frequency and Fermi velocity", "method": {"name": "r²SCAN", "program": "The DFT code and BoltzTraP2 26.3.1", "known_error": "In our tests on 28 metals, its plasma frequencies missed the measured ones by 13% in the median and were mostly too high, most of all in the magnets Fe and FeSn, at 1.7 and 2.6 times the measured."}, "notes": ["BoltzTraP2 interpolated the bands from 288 irreducible k-points. The sums over the Fermi surface are at 300 K, without spin–orbit coupling. The plasma frequency is Drude's, unscreened. All electrons are taken to have one mean free path λ, which isn't calculated. Correlations that make electrons heavier are left out."], "caution": "The crystal's structure or ground state is in some doubt; see the notes after the results.", "structure": {"cell": {"a": 4.659, "c": 14.086}, "sites": [["Ca", "3a", 0, 0, 0], ["Mg", "3b", 0, 0, 0.5], ["Au", "6c", 0, 0, 0.215]], "relaxed_in": "r²SCAN", "starting_structure": "a calculated one from the Alexandria database"}, "values": {"plasma_frequency_eV": 6.29, "rms_fermi_velocity_1e5_m_per_s": 8.88, "resistivity_times_mean_free_path_1e-16_ohm_m2": 11.7, "lowest_plasma_frequency_eV": 4.75, "highest_plasma_frequency_eV": 6.93, "resistivity_times_mean_free_path_along_best_axis_1e-16_ohm_m2": 9.97, "resistivity_times_mean_free_path_along_worst_axis_1e-16_ohm_m2": 18.2}, "ground_state": {"method": "r²SCAN", "program": "dft", "energy_above_hull_meV_per_atom": 36, "magnetic_order": "none"}, "notes_on_the_results": {"notes": ["The plasma frequency is 6.93 eV in the ab plane and 4.75 along c, with a root mean square of 6.29. On their own k-mesh, these sums have 0.42 states per eV and atom at the Fermi level.", "The resistivity times λ is 9.97 × 10⁻¹⁶ Ω m² in the ab plane and 18.2 along c, with a harmonic mean of 11.7.", "The remaining notes are on the crystal's structure and ground state.", "Another structure of this formula, one from Alexandria in space group P4/mmm, lies 6 meV per atom below the crystal."]}, "run_times": {"this_property": ["r²SCAN single point with band energies, 3 runs (4 atoms, 675 k-points): from 8 s (bands at 94 k-points) to 12 s (bands at 288 k-points) on 4 vCPUs (AMD EPYC), summing to 31 s.", "BoltzTraP2, band interpolation and Boltzmann transport, 2 runs (4 atoms, 4 bands): 9 s (94 irreducible k-points) and 10 s (288 irreducible k-points) on 4 vCPUs (AMD EPYC).", "Together these used 3.3 vCPU-minutes."]}}